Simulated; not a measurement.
{"formula": "MgPt7Ge2", "space_group": "I4/mmm", "property": "surface energy and work function", "of": {"face": "(1 0 1)", "termination": "half a plane of Mg, with Pt at 0.39 Å beneath it as cut"}, "method": {"name": "r²SCAN on a slab", "program": "dft", "known_error": "In our r²SCAN tests, work functions were 0.2 eV too low on average and up to 0.7 (37 faces of 16 crystals), and five elements' mean surface energies within 21% of measurement; compounds' are untested."}, "notes": ["The surface stress is rough: in our test on one face of a metal, it went from 0.8 to 1.9 N/m with the mesh and the thickness.", "The cut leaves half of one plane on each side, and a face that ends in a whole plane can have very different values.", "The slab is bare and stoichiometric. A learned potential (PET-OMat) chose its cut and starting positions, from which r²SCAN relaxed it. A reconstruction may have been missed, and no other thickness was tried.", "The values leave out spin–orbit coupling."], "structure": {"cell": {"a": 4.008, "c": 19.96}, "sites": [["Mg", "2a", 0, 0, 0], ["Pt", "2b", 0, 0, 0.5], ["Pt", "4d", 0, 0.5, 0.25], ["Pt", "8g", 0, 0.5, 0.0986], ["Ge", "4e", 0, 0, 0.3271]], "relaxed_in": "r²SCAN", "starting_structure": "a calculated one from the Alexandria database", "slab": {"atoms": 60, "thickness_A": 11.8, "surface_cell": {"a": 4.01, "b": 20.36, "gamma": 90.0}}}, "values": {"surface_energy_J_per_m2": 1.76, "work_function_eV": 4.6, "tensile_surface_stress_averaged_over_directions_N_per_m": 1.2, "outer_atoms_move_out_from_slab_middle_A": {"Mg": -0.25}}, "ground_state": {"method": "r²SCAN", "program": "dft", "energy_above_hull_meV_per_atom": 0, "magnetic_order": "none"}, "notes_on_the_results": {"notes": ["The cut breaks 19.6 Pt–Pt (2.81 to 2.83 Å), 14.7 Mg–Pt (2.81 to 2.83 Å) and 9.8 Pt–Ge (2.49 to 2.53 Å) bonds per nm², for the two new faces together.", "Another cut of this face gives 1.68 J/m², as the mean of its two sides.", "Another cut of this face gives 1.72 J/m², as the mean of its two sides."]}, "run_times": {"this_property": ["The learned potential PET-OMat, first guess at the structure, which DFT may not use (10 atoms): 14 s on 4 vCPUs (AMD EPYC).", "The learned potential PET-OMat, screening and relaxations of candidate slabs, 3 runs (at most 112 atoms): from 70 s (1 face) to 4.5 min (13 faces) on 16 vCPUs (AMD EPYC), summing to 6.9 min.", "r²SCAN relaxation in a fixed cell (50 atoms, 21 k-points, cell with vacuum, 5 steps): 6 s on one H100 GPU.", "r²SCAN relaxation in a fixed cell (40 atoms, 49 k-points, cell with vacuum, 5 steps): 2.2 min on 4 vCPUs (Intel Xeon 6975P-C).", "r²SCAN single point, 3 runs: from 2.6 min (50 atoms, 50 k-points, cell with vacuum) to 7.2 min (20 atoms, 700 k-points) on 4 vCPUs (Intel Xeon), summing to 13 min.", "r²SCAN single point (10 atoms, 1,550 k-points): 94 s on 16 vCPUs (AMD EPYC).", "r²SCAN relaxation in a fixed cell, 3 runs (cell with vacuum): from 51 s (30 atoms, 36 k-points, 5 steps) to 2.0 min (60 atoms, 20 k-points, 5 steps) on 16 vCPUs (AMD EPYC), summing to 4.3 min.", "r²SCAN single point, 6 runs: from 26 s (10 atoms, 1,428 k-points) to 4.6 min (60 atoms, 42 k-points, cell with vacuum) on 16 vCPUs, summing to 8.4 min.", "Together these used 6.7 vCPU-hours and 6 s of an H100.", "These runs were for 5 cuts of its faces together."]}}